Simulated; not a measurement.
{"formula": "Cs4Pu3O10", "space_group": "Amm2", "property": "magnetic ground state among collinear orders", "method": {"name": "r²SCAN", "program": "dft", "known_error": "On compounds of Ce, Yb and the actinides in our tests, it told rightly whether a magnet has a net moment or is an antiferromagnet in 29 of 41, and gave moments to 30 of 43 that have no magnetic order."}, "notes": ["The moments are spins alone, and a site's is that within a sphere whose radius is about 0.4 of its atom's shortest bond.", "A label such as Pu5 counts that element's sites, in the structure's order.", "The values with spin–orbit coupling rest on a further run, with no atom moved and the spins started along c. All the others leave it out. A small change in an actinide's spin doesn't show that the coupling matters little.", "A partly filled 5f shell has several states in r²SCAN, and a calculation can end in one that is up to 0.1 eV per atom above the lowest, with another gap and another ranking of the magnetic orders. An order of the 5f electrons can distort a crystal far more here than it really does: in our tests it strained a cubic one by 3.5%.", "The moments on plutonium are the spins alone, without the orbital moment, which opposes the spin and is usually as large or larger. The real moments on plutonium, and their order, may be quite different, or they may vanish.", "r²SCAN puts the filled 5f levels of plutonium too high and the empty ones too low, so the real gap may be much wider than r²SCAN's, as it was by 1.5 to 2 eV in our tests of three dioxides.", "The ground state's band edges weren't searched for again with spin–orbit coupling, so its gap with that may be too wide. The ground state's two gaps alone don't show whether spin–orbit coupling has inverted the bands.", "With spin–orbit coupling a gap in r²SCAN is usually too narrow, unless the bands are inverted, so it needn't be nearer the real one than the gap without."], "caution": "Some of these results are doubtful; see the notes after them.", "structure": {"cell": {"a": 6.201, "b": 6.208, "c": 32.685}, "sites": [["Cs", "2a", 0, 0, 0], ["Cs", "2a", 0, 0, 0.1367], ["Cs", "2a", 0, 0, 0.2741], ["Cs", "2a", 0, 0, 0.4123], ["Cs", "2b", 0.5, 0, 0.4995], ["Cs", "2b", 0.5, 0, 0.6366], ["Cs", "2b", 0.5, 0, 0.7742], ["Cs", "2b", 0.5, 0, 0.9136], ["Pu", "2a", 0, 0, 0.5707], ["Pu", "2a", 0, 0, 0.7054], ["Pu", "2a", 0, 0, 0.8405], ["Pu", "2b", 0.5, 0, 0.069], ["Pu", "2b", 0.5, 0, 0.2049], ["Pu", "2b", 0.5, 0, 0.3411], ["O", "2a", 0, 0, 0.5134], ["O", "2a", 0, 0, 0.6297], ["O", "2a", 0, 0, 0.7823], ["O", "2a", 0, 0, 0.8975], ["O", "2b", 0.5, 0, 0.0076], ["O", "2b", 0.5, 0, 0.1425], ["O", "2b", 0.5, 0, 0.2793], ["O", "2b", 0.5, 0, 0.3998], ["O", "8f", 0.2355, 0.2359, 0.7063], ["O", "8f", 0.2653, 0.2342, 0.3423], ["O", "8f", 0.265, 0.236, 0.0691]], "relaxed_in": "r²SCAN", "starting_structure": "a guess, made by putting other elements into a known structure and scaling its cell"}, "values": {"magnetic_order": "ferromagnetic", "kind_of_order_is_decided_in_this_method": false, "net_moment_μB_per_formula_unit": 8.0, "magnetisation_T": 0.3, "site_moments_μB": {"Pu5": 3.33, "Pu2": 2.89, "Pu6": 1.28, "Pu3": 2.5, "Pu4": 2.13, "Pu1": 2.53, "O9": -0.12, "O7": -0.09, "O3": -0.14, "O6": -0.09, "O2": -0.14, "O8": -0.08, "O4": -0.16, "O5": -0.06, "O1": -0.17, "O10": -0.08, "O11": -0.11}, "with_spin_orbit": {"sizes_of_spin_moments_μB": {"Pu": {"from": 1.2, "to": 3.16}, "O": {"from": 0.05, "to": 0.16}}, "net_spin_moment_μB_per_formula_unit": 7.64}, "without_it_on_the_same_k_points": {"sizes_of_spin_moments_μB": {"Pu": {"from": 1.28, "to": 3.33}, "O": {"from": 0.06, "to": 0.17}}, "net_spin_moment_μB_per_formula_unit": 8.0}, "list_of_orders_from_another_structure_or_filling": [{"order": "spins opposed in 3/8 of the Pu–Pu pairs at 4.37 Å and 1/4 at 8.10 Å", "energy_meV_per_magnetic_atom": -16.5}, {"order": "spins opposed in 1/4 of the Pu–Pu pairs at 4.37 Å and none at 8.10 Å", "energy_meV_per_magnetic_atom": -3.8}, {"order": "spins opposed in 1/4 of the Pu–Pu pairs at 4.37 Å and all at 8.10 Å", "energy_meV_per_magnetic_atom": -3.3}, {"order": "spins opposed in 1/8 of the Pu–Pu pairs at 4.37 Å and all at 8.10 Å", "energy_meV_per_magnetic_atom": -2.2}, {"order": "parallel spins", "energy_meV_per_magnetic_atom": 0}, {"order": "spins opposed in all of the Pu–Pu pairs at 4.37 Å and half at 8.10 Å", "energy_meV_per_magnetic_atom": 8.3}]}, "ground_state": {"method": "r²SCAN", "program": "dft", "energy_above_hull_meV_per_atom": 72}, "notes_on_the_results": {"notes": ["By their coarse meshes of k-points, the list's energies can be several meV off.", "The runs in the list of orders had another structure, spin state or filling of the orbitals than the ground state, so their energies don't measure the coupling of its spins.", "The crystal's relaxation began in space group I4/mmm with 17 atoms in the primitive cell, and didn't keep that symmetry.", "The magnetic order is undecided, since an order that lay near or below parallel spins in rougher runs has no final run on this structure. The values are for the lowest that has one. The pairs that O bridges at over 140° are Pu–O–Pu at 4.39 to 4.45 Å (178 to 180°).", "This is the lowest state found from 11 collinear starts. The list's distances and energies, per Pu, are from rougher runs with fewer k-points, on the structure to which parallel spins first relaxed. With the two compared states relaxed and with the full k-points, the best other state (spins opposed in 1/8 of the pairs at 4.37 Å and all at 8.10 Å) lies 4.0 meV per Pu higher. The list leaves out further states, from 0.0 up.", "Parallel spins gain 123 meV per Pu by a distortion that changes the crystal's symmetry, to which an opposed order led. Much of that gain may come from another filling of the f orbitals, and not from the atoms' moves.", "Another order, which lay 16.5 meV per Pu below parallel spins in the rougher runs, has no final run on this state's structure. So their lead may be smaller."]}}